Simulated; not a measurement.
{"formula": "La2ZnAl7", "space_group": "P-4m2", "property": "optical response and colour of a metal", "method": {"name": "r²SCAN", "program": "dft", "known_error": "In our tests on 21 metals, its reflectance near 633 nm missed the measured one by 4 percentage points in the median, but by 19 to 28 in copper, TiN and AuAl₂, and in an earlier test by 38 in VN."}, "notes": ["The spectrum is that of independent particles, without local fields or spin–orbit coupling. The free electrons' damping isn't calculated, but taken as 0.1 eV. The transitions between bands are smeared by 0.1 eV, and their lifetimes, which would smooth peaks and dips, are left out.", "A reflectance is a flat surface's at normal incidence, and the colour is that of its mirror reflection in daylight. They and ε are means over polarisations. The film is free-standing and has that mean ε, and the sunlight is AM1.5G. The sphere is far smaller than the wavelength, and a value for a range is a mean over photon energy. The dip is the lowest clear local minimum from 390 to 750 nm, and its place is only rough.", "r²SCAN misplaces the f levels of La, so the transitions from or to them are unreliable.", "The lowest plasmon is taken as the first energy at which ε₁ rises through zero with an ε₂ under 2, or under 5 if that zero is sharp. The strongest peak of energy loss can lie far higher. Over 8 eV ε₁ often grazes zero, so the plasmon can be many eV wide, and another zero could have counted. Its energy hasn't been tested against measurement."], "values": {"unscreened_plasma_energy_of_free_electrons_eV": 4.36, "polarisation_of_plasmon_and_onset": "none, as they are those of the mean ε", "lowest_plasmon_eV": 13.36, "interband_onset_eV": null, "reflectance_percent": {"450 nm": 62, "550 nm": 60, "633 nm": 61, "650 nm": 60}, "permittivity_at_633_nm": {"ε1": -1.3, "ε2": 30}, "dip_in_reflectance": {"wavelength_nm": 490, "reflectance_percent": 58}, "interband_ε2": {"0.5 eV": 49, "0.75 eV": 47, "1 eV": 42, "1.25 eV": 35, "1.5 eV": 29, "2 eV": 29, "3 eV": 19, "5 eV": 7.1}, "plasmonic_quality_−ε1/ε2_at_633_nm": 0.04, "colour_CIELAB": {"L*": 82, "a*": 2, "b*": -2, "C*": 3}, "sunlight_absorbed_by_an_opaque_piece_percent": 37, "daylight_through_a_10_nm_film_percent": 16, "width_of_hyperbolic_range_eV": 0.0, "absorption_of_a_small_sphere_in_water_um2_per_um3": {"400 to 700 nm": 11, "700 to 1350 nm": 4.4}, "mean_interband_ε2_from_800_to_2500_nm": 40}, "structure": {"cell": {"a": 4.359, "c": 11.023}, "sites": [["La", "2g", 0, 0.5, 0.2485], ["Zn", "1a", 0, 0, 0], ["Al", "1b", 0.5, 0.5, 0], ["Al", "1c", 0.5, 0.5, 0.5], ["Al", "1d", 0, 0, 0.5], ["Al", "2g", 0, 0.5, 0.6372], ["Al", "2g", 0, 0.5, 0.8691]], "relaxed_in": "r²SCAN", "starting_structure": "a calculated one from the Alexandria database"}, "ground_state": {"method": "r²SCAN", "program": "dft", "energy_above_hull_meV_per_atom": 27, "magnetic_order": "none"}, "notes_on_the_results": {"notes": ["The free electrons' plasma energy is 4.36 eV (4.3 across c and 4.5 along c). The mean ε₁ first rises through zero at 1.59 eV, but with an ε₂ of 28 that is too damped to count as a plasmon. The lowest zero that is sharp, or has little loss, is the plasmon at 13.36 eV.", "The mean ε₂ of the transitions between bands is already over 1 at 0.3 eV, the lowest energy that is looked at, so no onset is given. A clear window, in which it stays under 1 just above the plasmon, is looked for only where the plasmon lies under 5 eV.", "At 633 nm, depending on the polarisation, it reflects 62% across c and 58% along c, a contrast of 3 points by the unrounded values.", "The absorption of a small sphere of it in water has no strong, clear peak between 0.5 and 5 eV, but rises to 65 μm² per μm³ by 5 eV. The sphere's plasmon needs ε₁ near −3.5 and a small ε₂.", "From 1.02 eV to 1.64 eV, ε₁ is negative for one polarisation and positive for another. But to count as hyperbolic it has to be larger in size than ε₂ in both, and no such range is 0.05 eV wide. Within that stretch it comes nearest at 1.16 eV, where ε is −6.1 + 41i across c and 2.8 + 32i along c.", "The remaining notes are on the crystal's structure and ground state.", "Another structure of this formula, one built by analogy with a form of La₂CuAl₇, in space group P4mm, lies 23 meV per atom below the crystal."]}, "run_times": {"this_property": ["r²SCAN single point with independent-particle optics (10 atoms, 294 k-points, 147-point k-mesh for the optics, 113 bands, k·p interpolation between the k-points): 76 s on 4 vCPUs (AMD EPYC)."]}}